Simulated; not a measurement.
{"formula": "Ca3La2N4", "space_group": "C2/m", "property": "infrared spectrum", "method": {"name": "r²SCAN, from the harmonic vibrations at Γ and the Born charges", "program": "dft", "known_error": "In our tests of r²SCAN on 200 measured infrared and Raman lines of 41 crystals, half of the frequencies were within 1.6% and nine in ten within 7%, soft ones worst, but no intensity was compared with a measurement."}, "notes": ["By symmetry, the optical modes are 8Ag + 4Bg, seen in Raman spectra alone; and 4Au + 8Bu, seen in infrared spectra alone.", "Only a few kinds of bond are examined in naming a mode's motion, so it may also stretch others.", "The lines are at their harmonic, transverse frequencies. Stability away from Γ wasn't calculated. Intensities are areas, averaged over directions and for a mole of the formula as it's written. A relative one has the largest as 100, and is null where symmetry forbids the line. Brackets give the direction of the field that is absorbed. Only the main shares of the kinetic energy are given."], "caution": "Some of these results are doubtful; see the notes after them.", "structure": {"cell": {"a": 11.854, "b": 3.583, "c": 9.079, "beta": 118.04}, "sites": [["Ca", "2a", 0, 0, 0], ["Ca", "4i", 0.2163, 0, 0.8376], ["La", "4i", 0.3997, 0, 0.6337], ["N", "4i", 0.1974, 0, 0.3037], ["N", "4i", 0.4057, 0, 0.1163]], "relaxed_in": "r²SCAN", "starting_structure": "a calculated one from the Alexandria database"}, "values": {"infrared_active_lines": 12, "strongest_line_cm-1": null}, "ground_state": {"method": "r²SCAN", "program": "dft", "energy_above_hull_meV_per_atom": 78, "magnetic_order": "none"}, "notes_on_the_results": {"notes": ["In r²SCAN the gap is only 0.07 eV, under our limit of 0.1 eV, below which the response to a field may not be converged. So the spectrum's numbers are only as calculated, and none but the number of lines counts as a value.", "The Born charges, as means over directions and each element's atoms, are 2.20 for Ca, 3.77 for La and −3.54 for N. A line's dipole needn't follow from the mean Born charges, since their principal values run from 1.63 to 2.64 for Ca, from 1.88 to 5.03 for La and from −5.43 to −2.53 for N.", "The remaining notes are on the crystal's structure and ground state.", "In r²SCAN, a gap as narrow as this crystal's is often half the real one, or less."]}, "run_times": {"this_property": ["r²SCAN DFPT Γ-point phonons, permittivity and Born charges with their ground state (9 atoms, 240 k-points, further k-points of its own for the field's response): 2.6 min on 16 vCPUs (Intel Xeon)."]}}